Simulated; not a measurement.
{"formula": "LaPdPO", "space_group": "P4/nmm", "property": "orbital make-up of the electronic states", "method": {"name": "r²SCAN, with Löwdin's projections of the states", "program": "our DFT code", "known_error": "In our tests on 61 crystals, our DFT code and VASP agreed within 0.05 eV on a centre and 1 point on a share nine times in ten, but another choice of orbitals often changes a share by 10 to 60% of itself, and typically moves a centre by 0.1 eV, or by 0.3 for an early metal's d and 0.7 for a metal's p."}, "notes": ["Our DFT code projects the states on free atoms' orbitals, made orthogonal by Löwdin's method, and our own script averages over energy, so counts and shares are approximate.", "A shell's centre is the mean energy of the middle 80% of its filled states, over all its element's atoms, and its marks are the means around their 10% and 90% points. Its count includes its share of the bonds, so a formally empty shell has one too.", "What a shell has below the lowest energy that is counted, as in the 2s bands of N, O and F, is left out, so its count can be short.", "Energies are from the Fermi level, and states are counted down to −12 eV. A shell may have gaps between its marks, so its centre is a mean and needn't be a level. Weight in a distant band can pull a mark far out, and the centre too.", "Densities of states are of both spins, and are converged to about 5%, except beside narrow peaks and in dips. Those at the Fermi level are averaged over about 0.1 eV, so beside a steep edge they take in its tail.", "The rest of the states lies in shells that aren't named, such as most elements' outer s, or in no orbital, as between the atoms. Most metals' empty p shells aren't projected on, so their neighbours' counts and shares take in part of that weight.", "The d shell of La is wide enough to take in part of the neighbours' states, so its weight in the filled states and at the Fermi level can be too high.", "The f shell of La is empty in the free atom, so its count is mixed in from other states, and its weight in the filled states and at the Fermi level depends much on the projection."], "structure": {"origin_choice": 2, "cell": {"a": 4.163, "c": 8.285}, "sites": [["La", "2c", 0.25, 0.25, 0.3577], ["Pd", "2a", 0.75, 0.25, 0], ["P", "2c", 0.25, 0.25, 0.8559], ["O", "2b", 0.75, 0.25, 0.5]], "relaxed_in": "r²SCAN", "starting_structure": "a calculated one from the Open Quantum Materials Database"}, "values": {"filled_shells": {"La 5d": {"electrons_per_atom": 1.4, "centre_eV": -4.15, "lower_mark_eV": -6.4, "upper_mark_eV": -1.4}, "La 4f": {"electrons_per_atom": 0.2, "centre_eV": -3.32, "lower_mark_eV": -4.7, "upper_mark_eV": -0.7}, "Pd 4d": {"electrons_per_atom": 9.2, "centre_eV": -4.12, "lower_mark_eV": -6.0, "upper_mark_eV": -1.8}, "P 3p": {"electrons_per_atom": 3.7, "centre_eV": -3.84, "lower_mark_eV": -6.1, "upper_mark_eV": -0.6}, "O 2p": {"electrons_per_atom": 4.7, "centre_eV": -4.01, "lower_mark_eV": -4.8, "upper_mark_eV": -3.1}}, "states_at_the_fermi_level_per_eV_per_atom": 0.34, "mean_states_per_eV_per_atom_in_ranges_from_the_fermi_level": {"−1.5 to 0 eV": 0.32, "−0.3 to 0 eV": 0.33, "0 to 0.3 eV": 0.39, "0 to 1.5 eV": 0.33}, "shares_at_the_fermi_level_percent": {"P 3p": 46, "Pd 4d": 29, "La 5d": 11, "La 4f": 4, "O 2p": 3, "the rest": 8}, "states_at_the_fermi_level_per_eV_per_atom_of_its_element": {"La 5d": 0.15, "La 4f": 0.053, "Pd 4d": 0.4, "P 3p": 0.63, "O 2p": 0.037}}, "ground_state": {"method": "r²SCAN", "program": "our DFT code", "energy_above_hull_meV_per_atom": 15, "magnetic_order": "none"}, "notes_on_the_results": {"notes": ["Within 1.5 eV of the Fermi level the density of states, per eV and atom and averaged over about 0.1 eV, is highest (0.50) at −1.10 eV. It stays above half of that from −1.28 to +1.08 eV. Within 1.5 eV of the Fermi level it is lowest (0.084) at the upper end of that range."]}, "run_times": {"this_property": ["Our DFT code, r²SCAN single point with density of states (8 atoms, 405 k-points, 2,048-point k-mesh for the density of states): 11 s on 16 vCPUs (AMD EPYC)."]}}